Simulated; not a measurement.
{"formula": "Sr4RhAg2", "space_group": "C2/m", "property": "orbital make-up of the electronic states", "method": {"name": "r²SCAN, with Löwdin's projections of the states", "program": "our DFT code", "known_error": "In our tests on 61 crystals, our DFT code and VASP agreed within 0.05 eV on a centre and 1 point on a share nine times in ten, but another choice of orbitals often changes a share by 10 to 60% of itself, and typically moves a centre by 0.1 eV, or by 0.3 for an early metal's d and 0.7 for a metal's p."}, "notes": ["Our DFT code projects the states on free atoms' orbitals, made orthogonal by Löwdin's method, and our own script averages over energy, so counts and shares are approximate.", "A shell's centre is the mean energy of the middle 80% of its filled states, over all its element's atoms, and its marks are the means around their 10% and 90% points. Its count includes its share of the bonds, so a formally empty shell has one too.", "Energies are from the Fermi level, and states are counted down to −12 eV. A shell may have gaps between its marks, so its centre is a mean and needn't be a level. Weight in a distant band can pull a mark far out, and the centre too.", "Densities of states are of both spins, and are converged to about 5%, except beside narrow peaks and in dips. Those at the Fermi level are averaged over about 0.1 eV, so beside a steep edge they take in its tail.", "The rest of the states lies in shells that aren't named, such as most elements' outer s, or in no orbital, as between the atoms. Most metals' empty p shells aren't projected on, so their neighbours' counts and shares take in part of that weight.", "The empty d shell of Sr is projected on for the shares, and not for the counts.", "The d shell of Sr is wide enough to take in part of the neighbours' states, so its weight at the Fermi level can be too high."], "values": {"filled_shells": {"Rh 4d": {"electrons_per_atom": 9.2, "centre_eV": -1.5, "lower_mark_eV": -1.8, "upper_mark_eV": -1.2}, "Ag 4d": {"electrons_per_atom": 9.9, "centre_eV": -4.91, "lower_mark_eV": -5.4, "upper_mark_eV": -4.4}}, "states_at_the_fermi_level_per_eV_per_atom": 0.56, "mean_states_per_eV_per_atom_in_ranges_from_the_fermi_level": {"−1.5 to 0 eV": 0.88, "−0.3 to 0 eV": 0.6, "0 to 0.3 eV": 0.52, "0 to 1.5 eV": 0.74}, "shares_at_the_fermi_level_percent": {"Sr 4d": 58, "Rh 4d": 4, "Ag 4d": 1, "the rest": 37}, "states_at_the_fermi_level_per_eV_per_atom_of_its_element": {"Sr 4d": 0.56, "Rh 4d": 0.18, "Ag 4d": 0.025}}, "structure": {"cell": {"a": 15.913, "b": 4.636, "c": 6.579, "beta": 103.71}, "sites": [["Sr", "4i", 0.1485, 0, 0.8118], ["Sr", "4i", 0.4195, 0, 0.7364], ["Rh", "2a", 0, 0, 0], ["Ag", "4i", 0.2341, 0, 0.3654]], "relaxed_in": "r²SCAN", "starting_structure": "a calculated one from the Alexandria database"}, "ground_state": {"method": "r²SCAN", "program": "our DFT code", "energy_above_hull_meV_per_atom": 46, "magnetic_order": "none"}, "notes_on_the_results": {"notes": ["Within 1.5 eV of the Fermi level the density of states, per eV and atom and averaged over about 0.1 eV, is highest (2.97) at −1.40 eV. It stays above half of that from −1.83 to −1.27 eV, which reaches beyond those 1.5 eV. Within 1.5 eV of the Fermi level it is lowest (0.28) at −0.80 eV."]}, "run_times": {"this_property": ["Our DFT code, r²SCAN single point with density of states, 2 runs (7 atoms, 384 k-points, 2,475-point k-mesh for the density of states): 56 s each on 16 vCPUs (AMD EPYC).", "Of these, the runs added for the analysis of the shells (methods run: r²SCAN) used 15 vCPU-minutes.", "Of these, the runs added for the analysis of the Fermi level (methods run: r²SCAN) used 15 vCPU-minutes.", "A calculation may also rest on runs that weren't added for it."]}}